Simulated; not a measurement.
{"formula": "LaIn2GaI6", "space_group": "R3", "property": "relaxed structure and formation energy", "method": {"name": "r²SCAN+rVV10", "program": "our DFT code"}, "notes": ["A learned potential took the relaxation's first steps, and DFT finished it. No distortion of lower symmetry was looked for, except any that an order of spins or orbitals brings, so the crystal may be unstable against one.", "The values with spin–orbit coupling rest on a further run, with no atom moved. All the others leave it out. In our tests on six compounds, our DFT code and VASP differed by 0.01 eV per atom on average in the coupling's effect on the formation energy.", "The hull is built from a list of measured and predicted phases of these elements, in the same method. Most of those were relaxed by a learned potential and then loosely by DFT, which in a few left the potential's cell as it was.", "A label such as In1 counts that element's sites, in the structure's order.", "Our list of phases has no other structure of this formula, so none was compared.", "The gap of a halide in r²SCAN+rVV10 is typically 25 to 35% too narrow, by our tests."], "values": {"formation_energy_eV_per_atom": -0.898, "energy_above_hull_meV_per_atom": 103, "cohesive_energy_eV_per_atom": 3.03, "band_gap_eV": 2.52, "gap_is_direct": false, "least_direct_gap_eV": 2.53, "density_g_per_cm3": 4.51, "volume_Å3_per_atom": 44.21, "magnetic_order": "none", "formation_energy_with_spin_orbit_eV_per_atom": -0.882, "band_gap_with_spin_orbit_eV": 2.43, "least_direct_gap_with_spin_orbit_eV": 2.44, "dimensions_of_bonding": 3, "is_polar": true, "nearest_neighbours_Å": {"La–I": 3.15, "Ga–I": 3.21, "In–I": 3.45}, "neighbours": {"La": "6 I (3 at 3.15 and 3 at 3.18 Å) [LaI₆ octahedron, angles 86 to 95°]", "In1": "6 I (3 at 3.47 and 3 at 3.48 Å)", "In2": "6 I (3 at 3.45 and 3 at 3.46 Å) [InI₆ octahedron, angles 77 to 106°]", "Ga": "6 I (3 at 3.21 and 3 at 3.26 Å) [GaI₆ octahedron, angles 84 to 102°]", "I1": "1 La at 3.15 Å, 1 Ga at 3.26 Å and 2 In at 3.45 and 3.48 Å", "I2": "1 La at 3.18 Å, 1 Ga at 3.21 Å and 2 In at 3.46 and 3.47 Å"}, "lowest_mixture_of_other_formulas": [{"formula": "LaIn2I5", "space_group": "Pnma", "share_of_atoms": 0.6, "formation_energy_eV_per_atom": -1.148, "structure_is_from": "Alexandria"}, {"formula": "InGaI3", "space_group": "P2_1/c", "share_of_atoms": 0.25, "formation_energy_eV_per_atom": -0.542, "structure_is_from": "OQMD"}, {"formula": "LaI3", "space_group": "Cmcm", "share_of_atoms": 0.1, "formation_energy_eV_per_atom": -1.773, "structure_is_from": "the Materials Project"}, {"formula": "Ga", "share_of_atoms": 0.05}], "energy_above_that_mixture_meV_per_atom": 103}, "structure": {"cell": {"a": 8.543, "c": 20.984}, "sites": [["La", "3a", 0, 0, 0], ["In", "3a", 0, 0, 0.2086], ["In", "3a", 0, 0, 0.6978], ["Ga", "3a", 0, 0, 0.4937], ["I", "9b", 0.0078, 0.3946, 0.2554], ["I", "9b", 0.0291, 0.6411, 0.7605]], "relaxed_in": "r²SCAN+rVV10", "before_relaxation": {"source": "a calculated one from the Alexandria database", "space_group": "R3", "cell": {"a": 8.559, "c": 22.301}, "sites": [["La", "3a", 0, 0, 0], ["In", "3a", 0, 0, 0.1981], ["In", "3a", 0, 0, 0.6926], ["Ga", "3a", 0, 0, 0.4954], ["I", "9b", 0.0037, 0.3884, 0.2575], ["I", "9b", 0.0262, 0.6365, 0.756]]}}, "notes_on_the_results": {"notes": ["Through its 6 I, La shares a face with 1 In, edges with 3 In, and corners with 3 In and 6 Ga. Through its 6 I, In1 shares a face with 1 La, edges with 3 Ga, and corners with 3 La and 6 In (In–I–In 117 to 126°). Through its 6 I, In2 shares a face with 1 Ga, edges with 3 La, and corners with 6 In (In–I–In 117 to 126°) and 3 Ga. Through its 6 I, Ga shares a face with 1 In, edges with 3 In, and corners with 6 La and 3 In.", "The formation energy is relative to double hcp La, fcc In, α-Ga and solid I₂.", "No moments survive from a start with parallel spins.", "The band gap is indirect, from the zone-boundary point k = (0, 0, 1.5) to the zone-boundary point k = (0.5, 0, 0.5). The least direct gap lies at the zone-boundary point k = (0, 0, 1.5). Here k is in the reciprocal axes of the conventional cell."], "on_the_method": {"known_error": "On compounds with a large volume per atom in our tests, it missed measured formation enthalpies by 0.06 eV per atom and volumes by 1.7% on average. Its competing phases and elements may have used any of our builds. Put on one zero, their energies agreed within 0.13 meV per atom in nine of ten, but about one magnetic run in fifty ended in another state."}}, "run_times": {"relaxation_and_ground_state": ["The learned potential PET-MAD, first guess at the structure, which DFT may not use (10 atoms): 8 s on 4 vCPUs (AMD EPYC).", "Our DFT code, r²SCAN+rVV10 single point, 2 runs (10 atoms): 13 s (16 k-points) and 26 s (25 k-points, spin-polarised) on 4 vCPUs (Intel Xeon).", "Our DFT code, r²SCAN+rVV10 relaxation, 2 runs (10 atoms): 16 s (98 k-points, 2 steps) and 17 s (25 k-points, 8 steps) on 16 vCPUs (Intel Xeon).", "Our DFT code, r²SCAN+rVV10 single point with band energies, 2 runs (10 atoms, 3×3×3 k-mesh): 22 s (bands at 49 k-points) and 24 s (bands at 44 k-points) on 16 vCPUs (Intel Xeon).", "Our DFT code, r²SCAN+rVV10+SOC single point with band energies (10 atoms, 16 k-points, bands at 10 k-points): 28 s on 16 vCPUs (Intel Xeon).", "Together these used 32 vCPU-minutes."]}}